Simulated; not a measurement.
{"formula": "CaCrF5", "space_group": "P2_1/c", "property": "dielectric response", "method": {"name": "r²SCAN+U (U = 1 eV on Cr) finite displacements for the vibrations and the Born charges, by forces and Berry phases, and HSE06 perturbation theory for the electronic permittivity, at 0 K, in its magnetic order", "program": "dft", "known_error": "In our tests of this method on magnetic insulators in which HSE06 gave a value, most of them with a U, the electronic permittivity was typically 5% from the measured one (12 crystals, whose mean errors reached 10%), and the static one typically 7% (15, many measured at room temperature, whose mean errors reached 21%)."}, "notes": ["Perturbation theory here doesn't take r²SCAN with spin, so the electronic permittivity is HSE06's, on the same structure.", "The indices and the reflectance, at normal incidence, hold well below the gap and above the vibrations, and the polarisability is by Clausius and Mossotti's relation. A single permittivity is a mean over directions, and the single index and the reflectance follow from the mean electronic permittivity. The principal indices are listed lowest first, and the birefringence is their spread.", "Tensors have x along a and y in the plane of a and b, and a Born tensor is that of the atom at its site's listed position, with a row for each direction of the field. An element's sites are numbered in the structure's order.", "The listed frequencies are harmonic, at Γ and transverse, with each degenerate set given once. Stability away from Γ wasn't calculated.", "The remaining notes are on the crystal's structure and ground state.", "In our tests on five chlorides and bromides, the gap in r²SCAN with a U was up to 1.5 eV too narrow. We have tested no fluoride, whose gap may be several eV too narrow.", "r²SCAN+U can choose the wrong magnetic order, or give one to a crystal that really has none."], "caution": "The crystal's structure or ground state is in some doubt; see the notes after the results.", "structure": {"cell": {"a": 5.44, "b": 10.102, "c": 7.498, "beta": 109.72}, "sites": [["Ca", "4e", 0.0312, 0.0204, 0.2551], ["Cr", "4e", 0.3919, 0.2459, 0.5996], ["F", "4e", 0.105, 0.122, 0.5556], ["F", "4e", 0.1466, 0.1123, 0.004], ["F", "4e", 0.3266, 0.6399, 0.362], ["F", "4e", 0.3617, 0.2007, 0.3412], ["F", "4e", 0.3844, 0.603, 0.8074]], "relaxed_in": "r²SCAN+U (U = 1 eV on Cr)", "starting_structure": "a calculated one from the Alexandria database"}, "values": {"static_permittivity": 5.77, "electronic_permittivity": 2.18, "ionic_permittivity": 3.59, "refractive_index": 1.48, "principal_refractive_indices": [1.468, 1.479, 1.482], "birefringence": 0.014, "reflectance_below_the_gap": 0.037, "electronic_polarisability_Å3_per_formula_unit": 6.53, "static_permittivity_tensor": [[5.29, 0, -0.16], [0, 6.24, 0], [-0.16, 0, 5.79]], "electronic_permittivity_tensor": [[2.18, 0, 0.01], [0, 2.2, 0], [0.01, 0, 2.16]], "born_charges_e": [{"site": "Ca", "mean": 2.51, "tensor": [[2.57, 0, 0.07], [-0.17, 2.57, -0.04], [0.09, 0.01, 2.39]]}, {"site": "Cr", "mean": 3.18, "tensor": [[3.15, -0.12, 0.01], [0.02, 3.2, -0.01], [0, 0.24, 3.18]]}, {"site": "F1", "mean": -1.14, "tensor": [[-1.22, -0.6, 0.02], [-0.54, -1.21, -0.11], [0.04, -0.12, -0.99]]}, {"site": "F2", "mean": -1.16, "tensor": [[-1.03, -0.54, -0.1], [-0.5, -1.34, -0.31], [-0.11, -0.32, -1.13]]}, {"site": "F3", "mean": -1.12, "tensor": [[-1.49, -0.67, -0.28], [-0.72, -1.16, -0.23], [-0.24, -0.2, -0.7]]}, {"site": "F4", "mean": -1.14, "tensor": [[-0.75, -0.13, 0.51], [-0.13, -0.67, -0.02], [0.5, 0, -2.0]]}, {"site": "F5", "mean": -1.12, "tensor": [[-1.22, -0.64, -0.24], [-0.67, -1.39, -0.3], [-0.28, -0.31, -0.75]]}], "infrared_active_frequencies_cm-1": [63, 84, 101, 117, 127, 141, 144, 163, 165, 189, 192, 207, 217, 221, 231, 237, 241, 248, 252, 264, 286, 295, 299, 305, 308, 316, 340, 353, 441, 445, 450, 470, 506, 519, 562, 569, 582, 613, 619], "permittivity_that_each_adds": [0.27, 0.02, 0.02, 0.0, 0.04, 0.33, 0.0, 0.06, 0.0, 0.15, 0.04, 0.27, 0.07, 0.01, 0.0, 0.07, 0.21, 0.08, 0.09, 0.13, 0.08, 0.18, 0.0, 0.01, 0.37, 0.08, 0.05, 0.01, 0.04, 0.07, 0.01, 0.02, 0.23, 0.21, 0.23, 0.03, 0.01, 0.1, 0.0], "other_optical_frequencies_cm-1": [53, 70, 90, 98, 109, 111, 126, 146, 151, 153, 168, 168, 187, 202, 210, 216, 220, 234, 234, 249, 255, 263, 269, 280, 287, 298, 299, 319, 331, 337, 337, 441, 474, 475, 490, 518, 522, 554, 564, 600, 620, 664], "highest_polar_longitudinal_frequency_cm-1": 694}, "ground_state": {"method": "r²SCAN+U", "program": "dft", "energy_above_hull_meV_per_atom": 9, "magnetic_order": "ferromagnetic", "kind_of_order_is_decided_in_this_method": false}, "notes_on_the_results": {"notes": ["Of the 3.59 that the ions add to the mean permittivity, 0.37 comes from the vibration at 308 cm⁻¹ (kinetic energy 61% F, 25% Cr and 14% Ca) and 0.33 from that at 141 cm⁻¹ (65% F and 29% Ca). The lowest vibration that adds 0.1 or more is at 63 cm⁻¹ (95% F), and adds 0.27. The polar vibrations' mean frequency, weighted by what each adds and taken over inverse squares, is 166 cm⁻¹.", "The lowest optical vibration's kinetic energy is 94% F, and the highest one's 62% F and 37% Cr.", "The structure's symmetry forbids piezoelectricity.", "For comparison, the crystal was relaxed again and calculated wholly in PBEsol, with a U of 2.8 eV on Cr. Its volume there is 0.1% smaller. Its gap on the k-mesh is then 2.49 eV. That gives a mean electronic permittivity of 2.43 and a static one of 6.35, with the lowest vibration at 54 cm⁻¹. That relaxation, and any run in PBEsol with phonons or Berry phases, count in this record's times, but not in its values.", "The remaining notes are on the crystal's structure and ground state.", "The magnetic order is undecided, since the lowest states are too close to rank with confidence.", "The gap depends on the order: in r²SCAN+U and on the same k-points, another state, with opposed spins and no net moment, has a gap that is 0.46 eV wider."]}, "run_times": {"this_property": ["r²SCAN+U finite-difference Γ-point phonons with their ground state (28 atoms, 36 k-points, spin-polarised): 18 min on 16 vCPUs (Intel Xeon).", "r²SCAN+U single point with Berry-phase polarisation, 43 runs (28 atoms, 45 k-points, spin-polarised): 16 s to 1.8 min each on 16 vCPUs, summing to 29 min.", "HSE06 single point (28 atoms, 6 k-points, spin-polarised): 22 s on 16 vCPUs (Intel Xeon).", "HSE06 DFPT permittivity and Born charges with their ground state (28 atoms, 6 k-points, further k-points of its own for the field's response, spin-polarised): 13 min on 16 vCPUs (Intel Xeon).", "PBEsol+U single point (28 atoms, 36 k-points, spin-polarised): 52 s on 4 vCPUs (Intel Xeon).", "PBEsol+U single point (28 atoms, 108 k-points, spin-polarised): 77 s on 16 vCPUs (Intel Xeon).", "PBEsol+U relaxation (28 atoms, 36 k-points, spin-polarised, 4 steps): 9 s on 16 vCPUs (AMD EPYC).", "PBEsol+U single point with band energies, 3 runs (28 atoms, 108 k-points, spin-polarised): from 30 s (bands at 25 k-points) to 53 s (bands at 76 k-points) on 16 vCPUs (Intel Xeon), summing to 2.0 min.", "PBEsol+U DFPT Γ-point phonons, permittivity and Born charges with their ground state (28 atoms, 40 k-points, further k-points of its own for the field's response, spin-polarised): 3.6 min on 16 vCPUs (Intel Xeon).", "Together these used 18 vCPU-hours."]}}